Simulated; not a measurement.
{"formula": "C7H8MnN4O3", "space_group": "P-1", "property": "one free layer's structure and bands, and the energy to peel it off the crystal", "method": {"name": "r²SCAN+rVV10, with HSE06 for the gap that is marked so", "program": "dft", "known_error": "Layers with moments or a Hubbard U are all but untested against measurement, and in our tests of r²SCAN+rVV10 on others its exfoliation energies lay within the wide scatter of measurements for three crystals and 35% under the one measurement for a fourth, the gaps of 11 monolayers were on average a fifth narrower than tunnelling spectra give on a substrate (which itself narrows them), and the ionisation energies of three dichalcogenides were within 0.15 eV of the usual values on a substrate, so that with the narrow gaps their affinities came out 0.4 to 0.6 eV too large, while wide-gap BN's ionisation energy was 1.5 eV too small. Those tests were all without HSE06."}, "notes": ["The layers touch through hydrogen atoms and may be held by hydrogen bonds, which hold none of the crystals in our tests.", "Here k is in the reciprocal vectors of the layer's cell.", "The layer's values leave out spin–orbit coupling.", "The free layer keeps the order of spins that it has within the crystal, and no other was tried.", "The shortest contact between the crystal's layers is O–H.", "The layer was relaxed with about 14 Å of vacuum between its images, keeping its symmetry, and wasn't tested for distortions or unstable vibrations. Its cell is converged to about 0.3% by its stress, with any steps made between relaxations in fixed cells.", "The space group and the ground state are the bulk crystal's, as are the sizes of the errors in the later notes, though their warnings about the method hold for the layer too.", "The remaining notes are on the crystal's structure and ground state.", "r²SCAN makes azides too stable beside N₂. So an azide can seem stable though the real one would release energy by giving off N₂.", "Without a U, the gap in r²SCAN+rVV10 of a compound with moments on an open d shell can be several times too narrow.", "r²SCAN+rVV10 can choose the wrong magnetic order, or give one to a crystal that really has none."], "caution": "Some of these results are doubtful; see the notes after them.", "values": {"exfoliation_energy_meV_per_Å2": 28.8, "exfoliation_energy_meV_per_atom": 44, "exfoliation_energy_without_relaxing_the_layer_meV_per_Å2": 37.2, "layer_band_gap_eV": 1.99, "layer_gap_is_direct": null, "layer_least_direct_gap_within_one_spin_eV": 2.0, "layer_least_direct_gap_at": "k = (0.5, −0.5)", "layer_band_gap_hse06_eV": 3.41, "layer_ionisation_energy_eV": 4.11, "layer_electron_affinity_eV": 2.12, "layer_magnetic_order": "ferrimagnetic", "layer_net_moment_μB_per_formula_unit": 0.0, "layer_thickness_between_outermost_nuclei_Å": 5.53, "layer_strain_when_freed_percent": {"least": -2.0, "greatest": -0.5}, "layer_spacing_in_the_crystal_Å": 6.08, "shortest_contact_between_layers_Å": 1.87}, "structure": {"free_layer": {"layer_group_in_its_standard_setting": "p-1", "cell": {"a": 7.549, "b": 9.208, "gamma": 98.87}, "columns": ["element", "x", "y", "height_Å", "moment_within_its_sphere_μB"], "atoms": [["Mn", 0.0, 0.0, 0.0, 4.03], ["Mn", 0.5, 0.0, 0.0, -4.08], ["C", 0.5262, 0.6199, -1.981, 0.0], ["C", 0.3923, 0.707, -1.791, 0.0], ["C", 0.4926, 0.4705, -1.718, 0.0], ["C", 0.2221, 0.6416, -1.365, 0.0], ["C", 0.3243, 0.4057, -1.258, 0.0], ["C", 0.1894, 0.4925, -1.11, 0.0], ["C", 0.2891, 0.2492, -0.853, 0.0], ["C", 0.7109, 0.7508, 0.853, 0.0], ["C", 0.8106, 0.5075, 1.11, 0.0], ["C", 0.6757, 0.5943, 1.258, 0.0], ["C", 0.7779, 0.3584, 1.365, 0.0], ["C", 0.5074, 0.5295, 1.718, 0.0], ["C", 0.6077, 0.2929, 1.791, 0.0], ["C", 0.4738, 0.3801, 1.981, 0.0], ["O", 0.0627, 0.9619, -2.316, 0.01], ["O", 0.4056, 0.1679, -1.092, -0.01], ["O", 0.1405, 0.2055, -0.266, 0.01], ["O", 0.8595, 0.7945, 0.266, 0.01], ["O", 0.5944, 0.832, 1.092, -0.01], ["O", 0.9373, 0.0381, 2.316, 0.01], ["N", 0.8324, 0.2123, -2.762, 0.0], ["N", 0.4295, 0.8608, -1.95, -0.01], ["N", 0.7947, 0.1504, -1.774, 0.0], ["N", 0.7633, 0.0817, -0.757, 0.0], ["N", 0.2367, 0.9183, 0.757, 0.0], ["N", 0.2053, 0.8496, 1.774, 0.0], ["N", 0.5705, 0.1392, 1.95, -0.01], ["N", 0.1676, 0.7877, 2.762, 0.0], ["H", 0.0395, 0.0507, -2.765, 0.0], ["H", 0.9785, 0.8836, -2.698, 0.0], ["H", 0.5307, 0.8932, -2.6, 0.0], ["H", 0.6587, 0.6705, -2.304, 0.0], ["H", 0.3198, 0.9062, -2.213, 0.0], ["H", 0.5974, 0.4034, -1.843, 0.0], ["H", 0.1179, 0.7083, -1.195, 0.0], ["H", 0.0582, 0.4406, -0.786, 0.0], ["H", 0.9418, 0.5594, 0.786, 0.0], ["H", 0.8821, 0.2917, 1.195, 0.0], ["H", 0.4026, 0.5966, 1.843, 0.0], ["H", 0.6802, 0.0938, 2.213, 0.0], ["H", 0.3413, 0.3295, 2.304, 0.0], ["H", 0.4693, 0.1067, 2.6, 0.0], ["H", 0.0215, 0.1164, 2.698, 0.0], ["H", 0.9605, 0.9493, 2.765, 0.0]], "relaxed_in": "r²SCAN+rVV10"}, "bulk_crystal": {"cell": {"a": 7.264, "b": 7.43, "c": 9.395, "alpha": 82.42, "beta": 72.81, "gamma": 62.15}, "sites": [["Mn", "1a", 0, 0, 0], ["Mn", "1e", 0.5, 0.5, 0], ["C", "2i", 0.0982, 0.7349, 0.5462], ["C", "2i", 0.1114, 0.688, 0.4051], ["C", "2i", 0.2094, 0.647, 0.7817], ["C", "2i", 0.216, 0.5863, 0.6357], ["C", "2i", 0.2451, 0.4895, 0.3496], ["C", "2i", 0.3472, 0.3879, 0.5802], ["C", "2i", 0.3625, 0.3396, 0.4384], ["O", "2i", 0.1336, 0.8353, 0.8052], ["O", "2i", 0.1508, 0.2067, 0.8848], ["O", "2i", 0.2809, 0.5105, 0.8771], ["N", "2i", 0.2636, 0.4433, 0.2033], ["N", "2i", 0.3039, 0.818, 0.0636], ["N", "2i", 0.3497, 0.9087, 0.1312], ["N", "2i", 0.3909, 0.9998, 0.1972], ["H", "2i", -0.0062, 0.8878, 0.5902], ["H", "2i", 0.0164, 0.8034, 0.3376], ["H", "2i", 0.1256, 0.5394, 0.1737], ["H", "2i", 0.1736, 0.3203, 0.9044], ["H", "2i", 0.2966, 0.1122, 0.8312], ["H", "2i", 0.2943, 0.2956, 0.1947], ["H", "2i", 0.4453, 0.2725, 0.6456], ["H", "2i", 0.4675, 0.186, 0.3951]], "relaxed_in": "r²SCAN+rVV10", "starting_structure": "a measured one from the Crystallography Open Database"}}, "ground_state": {"method": "r²SCAN+rVV10", "program": "dft", "energy_above_hull_meV_per_atom": 212, "magnetic_order": "ferrimagnetic"}, "notes_on_the_results": {"notes": ["The layer changes its shape when it's freed, with atoms moving by up to 0.8 Å.", "The layer's gap comes out indirect, with its valence top at k = (0.5, 0) and its conduction bottom at k = (0.5, −0.5), but by under 0.1 eV, too little for the method to settle.", "In HSE06, by the DFT code, at the same positions and without spin–orbit coupling, the layer's gap is 3.41 eV. The crystal's gap in HSE06 is 3.25 eV."]}, "run_times": {"this_property": ["r²SCAN+rVV10 single point, 15 runs (46 atoms, spin-polarised): from 16 s (9 k-points, cell with vacuum) to 24 s (45 k-points) on 16 vCPUs (AMD EPYC), summing to 4.8 min.", "r²SCAN+rVV10 relaxation in a fixed cell, 8 runs (46 atoms, spin-polarised): from 54 s (45 k-points, 10 steps) to 98 s (9 k-points, cell with vacuum, 17 steps) on 16 vCPUs (AMD EPYC), summing to 9.0 min.", "r²SCAN+rVV10 single point with band energies, 2 runs (46 atoms, 9 k-points, spin-polarised, cell with vacuum): 71 s (bands at 57 k-points) and 72 s (bands at 59 k-points) on 16 vCPUs (AMD EPYC).", "HSE06 single point with band energies (46 atoms, 4 k-points, bands at 2 k-points, spin-polarised, cell with vacuum): 66 s on 32 vCPUs (AMD EPYC).", "HSE06 single point with band energies (46 atoms, 18 k-points, bands at 6 k-points, spin-polarised): 85 s on 16 vCPUs (AMD EPYC).", "Together these used 5.3 vCPU-hours."]}}